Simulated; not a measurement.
{"formula": "Pt3Bi2S2", "space_group": "I2_13", "property": "Seebeck coefficient against doping and temperature", "of": {"carriers": "electrons"}, "method": {"name": "Boltzmann equation at a constant relaxation time, on r²SCAN's bands with spin–orbit coupling", "program": "The DFT code and BoltzTraP2 26.3.1", "known_error": "In our tests on six undoped semimetals at 300 K, it had the wrong sign in four, and missed the measured coefficients by 9 to 177 μV/K. In later tests with the DFT code on ScAs and WSi₂, whose bands overlap by over 1 eV, it had the right signs, and missed their small coefficients by up to 7 μV/K. Our only test on a doped crystal whose bands overlap by over 0.1 eV in r²SCAN was Cu₃SbSe₄, which is really a semiconductor, and there it missed measured coefficients by up to 340 μV/K."}, "notes": ["Each mass is that of one parabolic band with as many electrons and the same conductivity or Seebeck coefficient. Those are of the electrons alone, and count the undoped crystal's own among them.", "While one sign of carrier conducts, the coefficient depends on how the relaxation time changes with energy, and not on its length. The second set of values has scattering in proportion to the density of states, which in doped crystals missed measurements by more, nearly always falling short, and sometimes had the wrong sign. Among undoped semimetals it had the measured sign in CoSi, NbP, NbAs, TaAs and ScAs, but on r²SCAN's bands not in Fe₂VAl.", "Doping only moves the Fermi level in the static crystal's bands, which is crude at 10²¹ per cm³. Phonon drag and polarons are left out, and whether the crystal can be so doped or so heated isn't calculated."], "caution": "Some of these results are doubtful; see the notes after them.", "values": {"net_doping_per_cm3": [1e+18, 1e+19, 1e+20, 1e+21], "seebeck_coefficient_microvolt_per_K": {"300 K": [-11, -11, -11, -6], "600 K": [-14, -14, -14, -9], "900 K": [-13, -13, -13, -8]}, "seebeck_coefficient_with_scattering_by_density_of_states_microvolt_per_K": {"300 K": [16, 16, 16, 1], "600 K": [11, 11, 11, 4], "900 K": [1, 1, 2, 4]}, "conductivity_over_relaxation_time_1e18_per_ohm_m_s": {"300 K": [130, 130, 130, 140], "600 K": [130, 130, 130, 140], "900 K": [130, 130, 130, 130]}, "undoped_seebeck_coefficient_microvolt_per_K": {"300 K": -11, "600 K": -14, "900 K": -13}, "undoped_seebeck_coefficient_with_scattering_by_density_of_states_microvolt_per_K": {"300 K": 16, "600 K": 11, "900 K": 1}, "undoped_conductivity_over_relaxation_time_1e18_per_ohm_m_s": {"300 K": 130, "600 K": 130, "900 K": 130}, "undoped_carriers_of_each_sign_per_cm3": {"300 K": 1.1e+21, "600 K": 1.2e+21, "900 K": 1.3e+21}, "fermi_level_above_the_conduction_band_bottom_eV": {"300 K": [0.52, 0.52, 0.52, 0.6], "600 K": [0.51, 0.51, 0.52, 0.59], "900 K": [0.5, 0.5, 0.51, 0.59]}, "conductivity_mass_in_electron_masses": {"300 K": [0.55, 0.55, 0.56, 0.67], "600 K": [0.6, 0.61, 0.61, 0.72], "900 K": [0.68, 0.68, 0.69, 0.79]}, "seebeck_mass_in_electron_masses": {"300 K": [1.4, 1.4, 1.4, 1.1], "600 K": [1.2, 1.2, 1.2, 1.0], "900 K": [1.1, 1.1, 1.1, 0.92]}, "highest_power_factor_over_relaxation_time_1e10_W_per_m_K2_s": {"300 K": 1.5, "600 K": 2.6, "900 K": 2.3}, "doping_at_that_power_factor_per_cm3": {"300 K": 1e+17, "600 K": 2e+19, "900 K": 1e+17}, "seebeck_coefficient_at_that_power_factor_microvolt_per_K": {"300 K": -11, "600 K": -14, "900 K": -13}, "overlap_of_these_bands_eV": 1.78}, "structure": {"cell": {"a": 8.495}, "sites": [["Pt", "12b", 0.2916, 0, 0.25], ["Bi", "8a", 0.0087, 0.0087, 0.0087], ["S", "8a", 0.273, 0.273, 0.273]], "relaxed_in": "r²SCAN", "starting_structure": "a measured one from the Crystallography Open Database"}, "ground_state": {"method": "r²SCAN", "program": "dft", "energy_above_hull_meV_per_atom": 51, "magnetic_order": "none"}, "notes_on_the_results": {"notes": ["The undoped crystal's own electrons and holes change the coefficient by 10 μV/K or more up to 10²¹ per cm³ at 300 K, up to 10²¹ at 600 K and up to 10²¹ at 900 K, and the second set's often at heavier doping and lower temperature too. Those values hang on the overlap, and on giving electrons and holes the same relaxation time. r²SCAN can close a real gap.", "The bands have an overlap of 1.78 eV, against an overlap of 1.59 eV without spin–orbit coupling. A narrow gap or an overlap can change much with the method, and these results with it.", "Within 0.3 eV of their bottom, the conduction bands have minima at a point near k = (0.93, 0.07, 0.07) (one valley, in one spin–orbit branch). Here k is in the reciprocal axes of the conventional cell. Valleys with a barrier of under 15 meV between them count as one. Where the coupling parts the spins, a valley that is named for a point may lie beside it.", "BoltzTraP2 interpolated the bands from 579 k-points that symmetry leaves distinct, and misses further points in and around the overlap by about 2 meV.", "If the real crystal has a gap, even HSE06 may leave it too narrow or closed, since the structure was relaxed without one, which can move the bonds that set it.", "The undoped values hang on the overlap, and the coefficient above all on the assumption that electrons and holes have the same relaxation time. At 300, 600 and 900 K the two sets disagree even in its sign, so the bands alone don't settle it.", "The highest power factor is sought among the dopings of 10¹⁷ to 10²¹ per cm³ that give the coefficient the carriers' own sign, and leave the Fermi level within 0.5 eV of the overlap. At 300 and 900 K it is still rising at one of those limits. At 300, 600 and 900 K its coefficient is under 100 μV/K in size, so the carriers' own conduction of heat would leave a poor thermoelectric.", "The remaining notes are on the crystal's structure and ground state.", "Learned potentials relaxed some other structures of this formula and put them higher, and DFT didn't calculate them, so one may still be lower.", "Spin–orbit coupling takes the ground state's density of states at the Fermi level from 0.19 to 0.25 per eV per atom."]}, "run_times": {"this_property": ["r²SCAN+SOC single point with band energies, 6 runs (14 atoms, 6×6×6 k-mesh): from 23 s (bands at 11 k-points) to 2.1 min (bands at 133 k-points) on 16 vCPUs (AMD EPYC), summing to 8.7 min.", "BoltzTraP2, band interpolation and Boltzmann transport (14 atoms, 34 bands, 579 irreducible k-points): 17 s on 4 vCPUs (AMD EPYC).", "BoltzTraP2, band interpolation and search for valleys (14 atoms, 34 bands, 579 irreducible k-points): 9 s on 4 vCPUs (AMD EPYC).", "Together these used 2.3 vCPU-hours."]}}